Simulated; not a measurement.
{"formula": "InGaNpCl6", "space_group": "P4_2nm", "property": "magnetic ground state among collinear orders", "method": {"name": "r²SCAN+U (U = 1 eV on Np)", "program": "dft", "known_error": "Our tests don't give its error for the magnetic order of a compound of Np or Pu, and it can choose the wrong order, or give one to a crystal that really has none."}, "notes": ["The moments are spins alone, and a site's is that within a sphere whose radius is about 0.4 of its atom's shortest bond.", "The values with spin–orbit coupling rest on a further run, with no atom moved and the spins started along c. All the others leave it out. A small change in an actinide's spin doesn't show that the coupling matters little.", "The moments on neptunium are the spins alone, without the orbital moment, which opposes the spin and is usually as large or larger. The real moments on neptunium, and their order, may be quite different, or they may vanish."], "caution": "Some of these results are doubtful; see the notes after them.", "values": {"magnetic_order": "antiferromagnetic", "kind_of_order_is_decided_in_this_method": false, "net_moment_μB_per_formula_unit": 0.0, "site_moments_μB": {"Np": [2.89, -2.89]}, "with_spin_orbit": {"sizes_of_spin_moments_μB": {"Np": 2.74}}, "without_it_on_the_same_k_points": {"sizes_of_spin_moments_μB": {"Np": 2.89}}, "list_of_orders": [{"order": "the ground state's order (spins opposed in all of the Np–Np pairs at 6.95 Å and none at 8.10 Å)", "energy_meV_per_magnetic_atom": -0.4}, {"order": "spins opposed in all of the Np–Np pairs at 6.95 Å and all at 8.10 Å", "energy_meV_per_magnetic_atom": -0.3}, {"order": "spins opposed in all of the Np–Np pairs at 6.95 Å and half at 8.10 Å", "energy_meV_per_magnetic_atom": -0.3}, {"order": "spins opposed in half of the Np–Np pairs at 6.95 Å and half at 8.10 Å", "energy_meV_per_magnetic_atom": -0.2}, {"order": "parallel spins", "energy_meV_per_magnetic_atom": 0}]}, "structure": {"cell": {"a": 6.948, "c": 12.878}, "sites": [["In", "2a", 0, 0, 0], ["Ga", "2a", 0, 0, 0.3338], ["Np", "2a", 0, 0, 0.6614], ["Cl", "4c", 0.1776, 0.1776, 0.5066], ["Cl", "4c", 0.1873, 0.1873, 0.8069], ["Cl", "4c", 0.2356, 0.2356, 0.1655]], "relaxed_in": "r²SCAN+U (U = 1 eV on Np)", "starting_structure": "a calculated one from the Alexandria database"}, "ground_state": {"method": "r²SCAN+U", "program": "dft", "energy_above_hull_meV_per_atom": 192}, "notes_on_the_results": {"notes": ["By their coarse meshes of k-points, the list's energies can be several meV off.", "The lowest orders that were compared lie within 1 meV per magnetic atom of each other, so in this method the crystal would order only below about 10 K, if at all, unless other pairs of spins couple more strongly.", "The magnetic order is undecided, since the lowest states are too close to rank with confidence. One of them has a net moment of 3.0 μB per formula unit, and the values are for another. Spins are opposed in all of the Np–Np pairs at 6.95 Å and in half at 8.10 Å. The spins form (111) layers 2.3 Å apart, two up and two down. With its spins parallel, the net moment is 3.00 μB per formula unit, which counts the spin outside the spheres too.", "This is the lowest state found from eight collinear starts. The list's distances and energies, per Np, are from rougher runs with fewer k-points, on the structure relaxed from parallel spins. With the full k-points, and relaxed only where that promised a gain, this state lies 0.4 meV per Np below parallel spins. Relaxing this order promised next to no gain, so its structure is the one to which the parallel start relaxed. The gap depends on the order: in r²SCAN+U and on the same k-points, another state, with a net moment of 3.0 μB per formula unit, has a gap that is 0.15 eV narrower. The list leaves out further states, from 0.0 up.", "The electrons with a U may settle in several states, and this is the lowest that a search found in this cell."]}}